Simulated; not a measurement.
{"film": "amorphous In–Ga oxide (In:Ga = 1:5)", "defect": "one added O", "method": "Plane-wave PAW DFT in our DFT code, at the one k-point (¼, ¼, ¼) and at the film's own fixed lattice. r²SCAN found the structures, with the middle of a smooth cutoff at 330 eV in the searches and then at 540 eV. HSE06, DD-PBE0 and HISS are single points at those structures, at 510 eV. DD-PBE0 has 1/ε∞ = 0.298 of exact exchange, by the film's calculated ε∞, and HISS is a double range-separated hybrid. An even number of electrons was relaxed without spin, and then tested for a lower magnetic state in r²SCAN, but in the hybrids only at a peroxide's saddles with a narrow gap. \"HSE06, relaxed\" is no single point, but has each structure converged again in HSE06. At each charge DFT relaxed starting structures about the site. Where a first round of those gave a form of the wanted sort, with an even number of electrons, a learned potential proposed more. The lowest form of that sort was taken, which needn't be the lowest in the cell. Where hops were searched, it then settled, step by step, into any lower minimum that it reaches with its charge kept, either over less than 0.2 eV or, if that minimum is no hop away, by a way no higher than its lowest hop. The film wasn't annealed about it. At −2 the added O is an oxide ion like the rest, and is taken to be the one that is left over when all O are matched to the perfect film's sites by the least movement. At 0 two O are bonded, as a peroxide. The first starts lay within about 3.5 Å of the chosen O, and were followed wherever they relaxed to. The charge −1, which has one hole within 4.2 Å of the added O, was searched from their forms. A single hole counts as trapped if two atoms have at least 0.45 of its spin in r²SCAN, by Hirshfeld's moments. r²SCAN tends to spread a hole, and to distort the film too little about it. It may find none where a hybrid would, and the hybrids' single points may bind one too weakly. That, or a missed form, would make the correlation energy U too low. So a hole was also relaxed in HSE06 directly, with the metals pushed back from one O near the defect, and the spin set there. It began from r²SCAN's lowest minimum, or from the form with no hole, and r²SCAN's starts may include its result. In \"HSE06, relaxed\", levels and comparisons between sites take the lower of the two forms, unless that hole went over 4.2 Å away. Where it's over 0.1 eV the lower, those comparisons leave out the other methods' values that involve this charge, as a film's means always do. They leave out those values in every method where HSE06's hole didn't stay at the defect, and r²SCAN's lies over 0.2 eV above one that spread or went elsewhere. A formation energy has the Fermi level at the same method's conduction edge, counts O from ½O₂ at rest, and has Kumagai and Oba's correction for a charge's images. A level (q/q′) is the Fermi level at which those charges' lowest forms tie. Unless they say otherwise, levels are counted from the same method's conduction edge in the perfect cell, with its atoms at rest, so a positive one is in the band. The valence edge is that cell's highest filled level, and a level under it means that the holes would rather be in the band. Two charges' forms may lie at different places, and what is calculated from both then includes the energy of that move. A site that has no such form, as one that traps nothing, has no value. Two sites that lead to one form count once. Each quantity is over the sites that have it in all the methods shown, if there are at least four, and a method that lacks over a fifth of its sites isn't shown. Any groups are by the metals about the defect's anion, or for a level or a filling about the O that was taken out.", "film's_making": "The film is modelled by 8 cubic, periodic and stoichiometric cells of 180 atoms, with no surface and no hydrogen of their own. A learned potential cooled each from a melt, at 10 K/ps from 1,900 to 700 K, at no pressure. r²SCAN relaxed the cells to zero pressure, though a cube keeps a shear stress of about 1 GPa, and aged them: it put a vacancy (neutral, and +2) or a proton at each O, or a hydride beside each metal atom, relaxed, undid that and relaxed again, and kept any form that was over 0.04 eV lower with no O–O or metal–metal bond. A wider search can still find lower ones. A sputtered or ALD film isn't made so, and its structure may differ.", "known_errors": {"levels": "At 30 sites of ten such defects in three compositions, r²SCAN's search was repeated with up to twice the starts and other random shakes. Of their 55 forms, 51 kept their energy within 0.05 eV. The other four differed by 0.3 to 0.5 eV (20 to 35% of r²SCAN's mean gap), two each way, so a search can miss a lower form. In cells four times as large, relaxed again in r²SCAN at the lower cutoff and with no new search, 55 formation energies moved by 0.13 eV, and 39 levels by 0.12 (root mean squares; both about 9% of that gap). Those of charged added O, of two holes and of two trapped electrons moved by up to 0.5. At the same structures, 16 r²SCAN levels differed in VASP by 0.04 eV, and 47 formation energies by 0.08 (root mean squares; 3 and 6% of that gap). From each method's conduction edge, 27 two-electron levels of added O, and of N, F or Cl in an O's place, lay on average 0.60 eV higher in r²SCAN than in the RPA with G₀W₀'s edge, and 0.42 higher in HSE06 (20 and 14% of G₀W₀'s gap). DD-PBE0's and HISS's differed from the RPA's by 2 and 4% of it (root mean squares)."}, "lab_check": {"levels": "No energy or level of this defect in an amorphous film was compared with a measurement, so those and their trends with composition are unchecked. We found no sound measured energy of a peroxide of In, Ga or Zn. In crystals, the enthalpies of making Li₂O₂, SrO₂ and BaO₂ from their metals' oxides and O₂ were compared with measured ones, at 298 K and with r²SCAN's harmonic modes. HSE06's were too high by 0.29 eV for each added O (a root mean square; 49% of their size), which misses our bar of 0.2 eV, DD-PBE0's by 49%, HISS's by 41% and r²SCAN's by 27%. HSE06's changes between metals were off by 17% of the measured changes, within our bar of 50%. HSE06's gap of amorphous InGaZnO₄ is 21% under measured ones, and DD-PBE0's and HISS's are 8 to 9% over."}, "density_g/cm³": 5.5, "sites": "16 in 8 cells, each an O that was chosen at random, apart from its cell's others", "of_which_had_their_hops_searched,_and_so_could_settle_lower": 16, "mean_gap_eV": {"r²SCAN": 2.0, "HSE06": 3.12, "DD-PBE0": 4.31, "HISS": 4.13, "HSE06, relaxed": 3.16}, "sites_with_a_form_from_r²SCAN's_search,_by_charge": {"0": 16, "−1": 16, "−2": 16}, "sites_with_both_even_charges,_by_the_stablest_at_the_conduction_edge": {"r²SCAN": {"−2": 16}, "HSE06": {"−2": 16}, "DD-PBE0": {"−2": 16}, "HISS": {"−2": 16}, "HSE06, relaxed": {"−2": 15}}, "the level (0/−2) from the conduction edge, in eV": {"sites": 15, "mean": {"r²SCAN": -1.19, "HSE06": -1.37, "DD-PBE0": -1.87, "HISS": -1.79, "HSE06, relaxed": -1.4}, "standard_deviation": {"r²SCAN": 0.16, "HSE06": 0.16, "DD-PBE0": 0.17, "HISS": 0.19, "HSE06, relaxed": 0.16}, "least": {"r²SCAN": -1.59, "HSE06": -1.79, "DD-PBE0": -2.3, "HISS": -2.23, "HSE06, relaxed": -1.82}, "most": {"r²SCAN": -0.98, "HSE06": -1.18, "DD-PBE0": -1.68, "HISS": -1.54, "HSE06, relaxed": -1.2}}, "the level (0/−1) from the conduction edge, in eV": {"sites": 15, "mean": {"HSE06, relaxed": -0.95}, "standard_deviation": {"HSE06, relaxed": 0.23}, "least": {"HSE06, relaxed": -1.42}, "most": {"HSE06, relaxed": -0.6}}, "the level (−1/−2) from the conduction edge, in eV": {"sites": 16, "mean": {"HSE06, relaxed": -1.84}, "standard_deviation": {"HSE06, relaxed": 0.2}, "least": {"HSE06, relaxed": -2.24}, "most": {"HSE06, relaxed": -1.45}}, "the level (0/−2) over the valence edge, in eV": {"sites": 15, "mean": {"r²SCAN": 0.81, "HSE06": 1.74, "DD-PBE0": 2.43, "HISS": 2.34, "HSE06, relaxed": 1.75}, "standard_deviation": {"r²SCAN": 0.2, "HSE06": 0.19, "DD-PBE0": 0.2, "HISS": 0.21, "HSE06, relaxed": 0.19}, "least": {"r²SCAN": 0.43, "HSE06": 1.35, "DD-PBE0": 2.04, "HISS": 1.95, "HSE06, relaxed": 1.35}, "most": {"r²SCAN": 1.11, "HSE06": 2.02, "DD-PBE0": 2.7, "HISS": 2.63, "HSE06, relaxed": 2.03}}, "the level (0/−1) over the valence edge, in eV": {"sites": 15, "mean": {"HSE06, relaxed": 2.2}, "standard_deviation": {"HSE06, relaxed": 0.25}, "least": {"HSE06, relaxed": 1.75}, "most": {"HSE06, relaxed": 2.63}}, "the level (−1/−2) over the valence edge, in eV": {"sites": 16, "mean": {"HSE06, relaxed": 1.32}, "standard_deviation": {"HSE06, relaxed": 0.24}, "least": {"HSE06, relaxed": 0.84}, "most": {"HSE06, relaxed": 1.76}}, "the correlation energy U, which is the second electron's level less the first's, in eV": {"sites": 15, "mean": {"HSE06, relaxed": -0.89}, "standard_deviation": {"HSE06, relaxed": 0.31}, "least": {"HSE06, relaxed": -1.53}, "most": {"HSE06, relaxed": -0.26}}, "the formation energy at charge 0, in eV": {"sites": 15, "mean": {"r²SCAN": 0.84, "HSE06": 1.01, "DD-PBE0": 0.99, "HISS": 0.94, "HSE06, relaxed": 1.0}, "standard_deviation": {"r²SCAN": 0.18, "HSE06": 0.16, "DD-PBE0": 0.15, "HISS": 0.15, "HSE06, relaxed": 0.16}, "least": {"r²SCAN": 0.46, "HSE06": 0.69, "DD-PBE0": 0.69, "HISS": 0.66, "HSE06, relaxed": 0.69}, "most": {"r²SCAN": 1.1, "HSE06": 1.24, "DD-PBE0": 1.19, "HISS": 1.17, "HSE06, relaxed": 1.21}}, "the formation energy at charge −1, in eV": {"sites": 15, "mean": {"HSE06, relaxed": 0.05}, "standard_deviation": {"HSE06, relaxed": 0.28}, "least": {"HSE06, relaxed": -0.67}, "most": {"HSE06, relaxed": 0.38}}, "the formation energy at charge −2, in eV": {"sites": 16, "mean": {"r²SCAN": -1.54, "HSE06": -1.74, "DD-PBE0": -2.76, "HISS": -2.65, "HSE06, relaxed": -1.81}, "standard_deviation": {"r²SCAN": 0.34, "HSE06": 0.36, "DD-PBE0": 0.37, "HISS": 0.42, "HSE06, relaxed": 0.36}, "least": {"r²SCAN": -2.57, "HSE06": -2.83, "DD-PBE0": -3.86, "HISS": -3.8, "HSE06, relaxed": -2.88}, "most": {"r²SCAN": -0.99, "HSE06": -1.17, "DD-PBE0": -2.17, "HISS": -2.0, "HSE06, relaxed": -1.22}, "HSE06's_mean_by_the_metals": {"Ga3": "-1.74 at 5 sites", "In2Ga": "-1.90 at 3 sites", "InGa2": "-1.69 at 3 sites", "InGa3": "-1.69 at 3 sites"}}}